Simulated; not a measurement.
{"formula": "MgV2O4", "space_group": "I4_1/a", "property": "band gap", "method": {"name": "HSE06, without phonons or spin–orbit coupling", "program": "dft", "known_error": "In our tests on seven magnetic oxides of Ti or V, HSE06's gap was 0.9 to 2.2 eV wider than the measured one."}, "notes": ["Whether the gap is direct is judged in the zone of the magnetic cell, which is twice as large as the crystal's primitive cell and folds its bands.", "Excitations within a partly filled d shell can absorb light far below this gap.", "The remaining notes are on the crystal's structure and ground state.", "r²SCAN+U can choose the wrong magnetic order, or give one to a crystal that really has none.", "With a U, an order of the d orbitals can distort a crystal far more than it really does."], "values": {"band_gap_eV": 2.8, "gap_type": "indirect", "least_direct_gap_eV": 2.97, "sizes_of_the_largest_moments_within_atomic_spheres_μB": {"V": 1.52}}, "measured": ["Measured on MgV2O4 (tetragonally distorted spinel, I-4m2): ordered moment 0.47 μB (for V, neutron diffraction)."], "structure": {"origin_choice": 2, "cell": {"a": 5.991, "c": 8.342}, "sites": [["Mg", "4a", 0, 0.25, 0.125], ["V", "8d", 0, 0, 0.5], ["O", "16f", 0.0083, 0.0189, 0.7396]], "relaxed_in": "r²SCAN+U (U = 1 eV on V)", "starting_structure": "a measured one from the Crystallography Open Database"}, "ground_state": {"method": "r²SCAN+U", "program": "dft", "energy_above_hull_meV_per_atom": 0, "band_gap_eV": 1.42, "magnetic_order": "antiferromagnetic"}, "notes_on_the_results": {"notes": ["The remaining notes are on the crystal's structure and ground state.", "The crystal's relaxation began in space group Fd-3m with 14 atoms in the primitive cell, and didn't keep that symmetry."]}, "run_times": {"this_property": ["HSE06 single point with band energies (28 atoms, 32 k-points, bands at 2 k-points, spin-polarised): 6.6 min on 16 vCPUs (Intel Xeon)."]}}